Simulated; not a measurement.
{"formula": "Ni8Ge2Sb", "space_group": "C2/m", "property": "Mössbauer parameters", "of": {"nucleus": "121Sb"}, "method": {"name": "r²SCAN", "program": "dft", "known_error": "In our tests its isomer shifts missed 16 measured ones by 0.5 mm/s on average, and its quadrupole couplings missed 83 measured ones of various elements, three of them Sb's, by 10% in the median."}, "notes": ["The parameters are for atoms at rest. Velocities are for the γ ray of 37.13 keV. The coupling is eQVzz, for the ground level's tabulated quadrupole moment Q of −543 mb (Stone, IAEA, INDC(NDS)-0833, 2021).", "The isomer shift is against InSb, from the density at the nucleus by a straight line that is fitted to the measured shifts of 16 sites. In our tests that line put InSb itself at +0.47 mm/s, and not at zero. How well it ranks similar crystals hasn't been tested.", "Spin–orbit coupling is left out, which can move the gradients at and beside Sb. In our tests it moved some heavy elements' by next to nothing, and Bi's in Bi₂Se₃ by over half."], "structure": {"cell": {"a": 13.138, "b": 3.668, "c": 5.843, "beta": 110.83}, "sites": [["Ni", "4i", 0.0926, 0, 0.4692], ["Ni", "4i", 0.1773, 0, 0.9255], ["Ni", "4i", 0.3349, 0, 0.7596], ["Ni", "4i", 0.4653, 0, 0.2711], ["Ge", "4i", 0.2977, 0, 0.3291], ["Sb", "2a", 0, 0, 0]], "relaxed_in": "r²SCAN", "starting_structure": "a calculated one from the Alexandria database"}, "values": {"sites": {"Sb": {"isomer_shift_mm_per_s": 3.12, "quadrupole_coupling_mm_per_s": 4.26, "Vzz_1e21_V_per_m2": -9.71, "asymmetry": 0.05, "Vzz_axis": "at 34° to its shortest bond (to Ni)"}}}, "ground_state": {"method": "r²SCAN", "program": "dft", "energy_above_hull_meV_per_atom": 71, "magnetic_order": "none"}, "notes_on_the_results": {"notes": ["By Löwdin's projections, Sb's valence shell holds 1.58 s and 3.66 p electrons, of which the p orbital along the axis of Vzz holds 1.26 electrons, and the two across it 1.20 each on average. These counts move charge from anions to cations, so they compare only between sites with like neighbours, and to about 0.03 electron. In our tests an imbalance of under 0.2 electron followed the gradient poorly. In a few test crystals an s electron was worth about −19 mm/s of shift, and a p electron +1."]}, "run_times": {"this_property": ["r²SCAN single point with electric field gradients, 2 runs (11 atoms): 35 s (648 k-points) and 66 s (1,617 k-points) on 16 vCPUs (Intel Xeon).", "r²SCAN single point (11 atoms, 648 k-points): 31 s on 16 vCPUs (Intel Xeon).", "Together these used 35 vCPU-minutes."]}}